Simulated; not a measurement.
{"material": "Ta₃B₄ on Ge(001)", "family": "metallic compounds on silicon and germanium", "design": {"semiconductor": "Ge", "face": "(001)", "contact": "Ta3B4"}, "name": "Ta₃B₄ on Ge(001)", "semiconductor": "Ge", "semiconductor_face": "(001)", "contact": "Ta3B4", "contact_structure": "relaxed from COD 1511517", "contact_space_group": "Immm", "spin": "none, so any magnetic order is left out", "terminating_element": null, "segregated_element": null, "method": "Periodic cells of alternating semiconductor and contact, each with two interfaces and its own orientation of the contact, which takes the strain. The learned potential PET-MAD chose each cell's endings and arrangement. Our DFT code then relaxed all but the semiconductor's middle in r²SCAN (PAW, 480 eV). A barrier joins r²SCAN's Fermi level to the bulk's HSE06 band edges through the electrostatic potential in that middle, with spin–orbit coupling in the valence edge. It and the interface energy are means of the cell's two interfaces. The interface energy is against the bulk semiconductor and the strained contact, whose strain energy is the learned potential's, at the chemical potentials given, which are in the middle of any range that is left free, and against the pure element for any added atoms. That with no reservoir has each cell at the potentials that favour it least, of those that the two crystals allow. A relaxation has settled once its forces are under 0.12 eV/Å and the next step promises under 0.03 eV, or once they are under 0.35 eV/Å and two steps have gained under 0.03 eV.", "check_against_measurements": {"summary": "This method failed its comparison with measurements on such contacts. Against published barriers of 12 compound contacts on Si and Ge, half of them sputtered nitrides and most with one reading, it was 0.30 eV off (root mean square). The difference between two contacts was 0.36 eV off, which is worse than the 0.26 eV of predicting none, and had the right sign in only 7 of 18 pairs that differ by 0.2 eV or more. Three of the nitrides, including the worst miss, had an amorphous layer at the interface, which the calculation lacks, but it fails without them too. SiGe and interface energies are unchecked. So these values are this method's, and aren't known to be a real contact's.", "properties": {}}, "known_limit": "In the comparison with measurements, six of the seven contacts on Ge whose electron barriers were calculated under 0.35 eV measure 0.49 to 0.60 eV. So a low calculated electron barrier on Ge, or a high one for holes, is probably not a real contact's.", "notes": ["with one cell, the barrier is that of the arrangement found, and another search could give a different one", "every interface is clean and at 0 K; the search lets the outer 3 to 4 Å of each crystal mix, which for a reactive metal can take up most or all of the contact, as that may be only 11 Å thick", "the search is short and can miss the lowest arrangement, and the barriers have no image lowering or band bending", "the k-mesh is shifted to leave out the zone's centre, so states at a band's very edge aren't sampled; a negative barrier means that the Fermi level lies in the band, and its size is rough", "VASP supplied the band edges' small steps from the k-mesh to the true extrema, and the spin–orbit shift"], "caution": "Some of these results are doubtful; see the notes after them.", "electron_barrier_eV": 0.62, "hole_barrier_eV": 0.03, "hse06_band_gap_eV": 0.65, "interface_energy_J_per_m2": 1.83, "interface_energy_with_no_reservoir_J_per_m2": 2.53, "values_are": "means over the cells", "cells_without_a_result": 0, "barrier_standard_error_eV": 0.14, "barrier_standard_error_is": "from the 0.14 eV by which such a contact's cells usually scatter", "chemical_potentials_against_the_elements_eV": {"Ge": 0.0, "Ta": -0.96, "B": -0.72}, "cells": [{"contact_face": "(001)", "contact_strains_percent": [1.2, -3.5], "area_angstrom2": 80.5, "formula": "B65Ge84Ta56", "electron_barrier_eV": 0.62, "hole_barrier_eV": 0.03, "interface_energy_J_per_m2": 1.83, "rough_electron_barriers_at_the_semiconductors_upper_and_lower_faces_from_the_field_in_its_middle_eV": [0.68, 0.56], "k_mesh": [4, 4, 1], "largest_force_eV_per_angstrom": 0.075, "relaxation_settled": true, "thickest_mixed_layer_angstrom": 0.0, "contact_atoms": 121, "contact_atoms_over_3.6_angstrom_from_the_semiconductors": 89, "structure_from_the_learned_potential": {"lattice_angstrom": [[4.013, 8.027, 0.0], [-8.027, 4.013, 0.0], [-0.144, -2.43, 39.481]], "species": ["Ta", "Ta", "Ta", "Ta", "Ta", "Ta", "Ta", "Ta", "B", "B", "B", "B", "B", "B", "B", "B", "B", "B", "B", "B", "B", "B", "B", "B", "Ta", "Ta", "Ta", "Ta", "Ta", "Ta", "Ta", "Ta", "Ge", "Ge", "Ge", "Ge", "Ge", "Ge", "Ge", "Ge", "Ge", "Ge", "Ge", "Ge", "Ge", "Ge", "Ge", "Ge", "Ge", "Ge", "Ge", "Ge", "Ge", "Ge", "Ge", "Ge", "Ge", "Ge", "Ge", "Ge", "Ge", "Ge", "Ge", "Ge", "Ge", "Ge", "Ge", "Ge", "Ge", "Ge", "Ge", "Ge", "Ge", "Ge", "Ge", "Ge", "Ge", "Ge", "Ge", "Ge", "Ge", "Ge", "Ge", "Ge", "Ge", "Ge", "Ge", "Ge", "Ge", "Ge", "Ge", "Ge", "Ge", "Ge", "Ge", "Ge", "Ge", "Ge", "Ge", "Ge", "Ge", "Ge", "Ge", "Ge", "Ge", "Ge", "Ge", "Ge", "Ge", "Ge", "Ge", "Ge", "Ge", "Ge", "Ge", "Ge", "B", "Ta", "Ta", "Ta", "Ta", "Ta", "Ta", "Ta", "Ta", "B", "B", "B", "B", "B", "B", "B", "B", "B", "B", "B", "B", "B", "B", "B", "B", "Ta", "Ta", "Ta", "Ta", "Ta", "Ta", "Ta", "Ta", "Ta", "Ta", "Ta", "Ta", "Ta", "Ta", "Ta", "Ta", "B", "B", "B", "B", "B", "B", "B", "B", "B", "B", "B", "B", "B", "B", "B", "B", "Ta", "Ta", "Ta", "Ta", "Ta", "Ta", "Ta", "Ta", "B", "B", "B", "B", "B", "B", "B", "B", "B", "B", "B", "B", "B", "B", "B", "B", "Ta", "Ta", "Ta", "Ta", "Ta", "Ta", "Ta", "Ta"], "cartesian_positions_angstrom": [[1.325, 2.854, -16.79], [0.319, 5.86, -16.789], [3.331, 6.859, -16.786], [-5.702, 3.846, -16.782], [-1.694, 1.843, -16.78], [-2.703, 4.852, -16.78], [-0.685, 8.86, -16.766], [-3.693, 7.864, -16.764], [0.312, 0.844, -16.058], [-0.695, 3.852, -16.045], [-4.703, 5.856, -16.019], [-2.695, 9.864, -16.02], [-1.696, 6.851, -16.014], [1.337, 7.862, -16.011], [-3.697, 2.842, -16.005], [2.336, 4.862, -16.01], [-1.202, 5.348, -15.062], [1.837, 6.364, -15.06], [-0.183, 2.361, -15.053], [-3.2, 11.383, -15.043], [0.83, 9.355, -15.028], [-4.206, 4.343, -15.035], [-5.195, 7.378, -15.03], [-2.189, 8.351, -15.014], [-6.23, 5.366, -14.266], [0.81, 4.382, -14.261], [-0.168, 7.316, -14.235], [-1.208, 10.364, -14.214], [-2.184, 3.34, -14.205], [2.859, 8.386, -14.193], [-3.213, 6.33, -14.186], [-4.175, 9.403, -14.18], [-5.398, 7.407, -12.681], [-4.303, 4.237, -12.664], [0.723, 9.249, -12.675], [-1.108, 5.296, -12.636], [-2.167, 8.167, -12.583], [1.922, 6.36, -12.511], [-7.355, 4.951, -11.886], [-2.778, 10.474, -11.853], [-1.299, 2.421, -11.798], [-3.732, 6.145, -11.178], [1.271, 6.073, -10.028], [-1.372, 5.954, -9.979], [-6.0, 5.914, -9.986], [-2.766, 2.058, -9.803], [-1.356, 10.064, -9.825], [1.915, 4.032, -8.694], [1.903, 8.01, -8.591], [-1.888, 8.006, -8.564], [-2.014, 4.041, -8.477], [-5.918, 4.004, -8.439], [-4.028, 8.056, -7.262], [3.99, 7.995, -7.197], [0.02, 3.943, -7.105], [0.011, 8.008, -7.017], [-3.974, 4.113, -6.994], [0.01, 10.061, -5.656], [-4.014, 6.132, -5.672], [-4.022, 10.021, -5.736], [-0.001, 1.944, -5.694], [0.002, 5.968, -5.666], [2.007, 6.02, -4.257], [-2.007, 2.007, -4.257], [-2.007, 6.02, -4.257], [-2.007, 10.033, -4.257], [-6.02, 6.02, -4.257], [2.007, 8.027, -2.838], [-2.007, 4.013, -2.838], [-2.007, 8.027, -2.838], [-6.02, 4.013, -2.838], [-6.02, 8.027, -2.838], [-4.013, 8.027, -1.419], [0.0, 0.0, -1.419], [0.0, 4.013, -1.419], [0.0, 8.027, -1.419], [-4.013, 4.013, -1.419], [-4.013, 10.033, 0.0], [0.0, 2.007, 0.0], [0.0, 6.02, 0.0], [0.0, 10.033, 0.0], [-4.013, 6.02, 0.0], [-2.007, 6.02, 1.419], [-2.007, 10.033, 1.419], [-6.02, 6.02, 1.419], [2.007, 6.02, 1.419], [-2.007, 2.007, 1.419], [-2.007, 8.027, 2.838], [-6.02, 4.013, 2.838], [-6.02, 8.027, 2.838], [2.007, 8.027, 2.838], [-2.007, 4.013, 2.838], [0.0, 4.013, 4.257], [0.0, 8.027, 4.257], [-4.013, 4.013, 4.257], [-4.013, 8.027, 4.257], [0.0, 0.0, 4.257], [0.002, 6.017, 5.751], [0.071, 10.062, 5.666], [-4.068, 5.961, 5.713], [-3.981, 10.077, 5.6], [-0.019, 1.953, 5.786], [-1.975, 10.769, 6.792], [2.125, 5.978, 7.091], [-2.084, 5.947, 7.162], [-6.004, 5.257, 7.161], [-2.053, 2.01, 7.282], [1.683, 7.861, 8.673], [-1.881, 4.097, 8.775], [-2.378, 9.757, 8.945], [-2.924, 7.408, 8.954], [0.516, 3.349, 9.115], [-5.318, 8.496, 8.977], [-4.132, 1.998, 9.74], [-5.281, 5.078, 9.708], [-0.166, 0.018, 9.749], [0.597, 6.867, 10.388], [-1.349, 7.936, 11.224], [-0.328, 4.923, 11.241], [-3.306, 3.954, 11.247], [-4.329, 6.972, 11.263], [2.645, 5.925, 11.269], [-2.326, 10.97, 11.284], [1.663, 8.888, 11.299], [0.676, 1.946, 11.318], [-2.334, 5.94, 12.084], [-0.333, 9.95, 12.082], [3.677, 7.928, 12.093], [-3.349, 8.96, 12.094], [-1.338, 2.91, 12.1], [-5.335, 4.941, 12.121], [0.668, 6.944, 12.125], [1.68, 3.934, 12.132], [-4.829, 3.439, 13.069], [-3.85, 10.454, 13.076], [-2.84, 7.452, 13.082], [0.151, 8.451, 13.086], [-1.831, 4.425, 13.092], [1.169, 5.421, 13.099], [-5.837, 6.444, 13.098], [-0.836, 1.415, 13.098], [-0.84, 6.433, 13.835], [-1.838, 9.454, 13.832], [-3.833, 5.44, 13.84], [-6.851, 4.434, 13.843], [-2.845, 2.429, 13.836], [2.176, 7.44, 13.848], [-4.839, 8.448, 13.855], [0.164, 3.428, 13.854], [-3.841, 10.452, 15.672], [-5.847, 6.439, 15.673], [-0.833, 1.422, 15.671], [0.17, 8.444, 15.666], [1.174, 5.435, 15.672], [-1.836, 4.432, 15.67], [-4.844, 3.429, 15.67], [-2.837, 7.443, 15.669], [-4.844, 8.445, 16.405], [-6.851, 4.431, 16.402], [2.176, 7.441, 16.404], [-0.832, 6.438, 16.403], [0.171, 3.427, 16.406], [-2.84, 2.424, 16.402], [-1.835, 9.448, 16.402], [-3.841, 5.435, 16.404], [2.68, 5.936, 17.379], [0.674, 1.921, 17.379], [1.675, 8.945, 17.378], [-1.332, 7.942, 17.377], [-0.33, 4.932, 17.379], [-3.34, 3.928, 17.378], [-2.335, 10.952, 17.378], [-4.341, 6.938, 17.379], [0.674, 6.94, 18.272], [-1.334, 2.926, 18.272], [-0.329, 9.949, 18.271], [-3.337, 8.945, 18.271], [-2.335, 5.936, 18.272], [-5.344, 4.932, 18.271], [3.684, 7.943, 18.271], [1.678, 3.929, 18.272], [2.68, 5.936, 19.164], [0.674, 1.923, 19.164], [1.675, 8.945, 19.164], [-1.333, 7.941, 19.166], [-0.33, 4.932, 19.166], [-3.34, 3.929, 19.166], [-2.336, 10.952, 19.164], [-4.341, 6.938, 19.165], [2.178, 7.44, 20.14], [0.172, 3.427, 20.14], [-2.84, 2.423, 20.142], [-1.834, 9.446, 20.141], [-0.832, 6.436, 20.144], [-3.84, 5.433, 20.143], [-6.851, 4.43, 20.14], [-4.843, 8.443, 20.14], [1.176, 5.435, 20.869], [-0.833, 1.42, 20.867], [0.172, 8.441, 20.871], [-2.837, 7.438, 20.873], [-1.836, 4.43, 20.871], [-4.845, 3.427, 20.871], [-3.841, 10.451, 20.869], [-5.846, 6.437, 20.867]]}, "structure_relaxed_in_r2scan": {"lattice_angstrom": [[4.013, 8.027, 0.0], [-8.027, 4.013, 0.0], [-0.141, -2.45, 39.516]], "species": ["Ta", "Ta", "Ta", "Ta", "Ta", "Ta", "Ta", "Ta", "B", "B", "B", "B", "B", "B", "B", "B", "B", "B", "B", "B", "B", "B", "B", "B", "Ta", "Ta", "Ta", "Ta", "Ta", "Ta", "Ta", "Ta", "Ge", "Ge", "Ge", "Ge", "Ge", "Ge", "Ge", "Ge", "Ge", "Ge", "Ge", "Ge", "Ge", "Ge", "Ge", "Ge", "Ge", "Ge", "Ge", "Ge", "Ge", "Ge", "Ge", "Ge", "Ge", "Ge", "Ge", "Ge", "Ge", "Ge", "Ge", "Ge", "Ge", "Ge", "Ge", "Ge", "Ge", "Ge", "Ge", "Ge", "Ge", "Ge", "Ge", "Ge", "Ge", "Ge", "Ge", "Ge", "Ge", "Ge", "Ge", "Ge", "Ge", "Ge", "Ge", "Ge", "Ge", "Ge", "Ge", "Ge", "Ge", "Ge", "Ge", "Ge", "Ge", "Ge", "Ge", "Ge", "Ge", "Ge", "Ge", "Ge", "Ge", "Ge", "Ge", "Ge", "Ge", "Ge", "Ge", "Ge", "Ge", "Ge", "Ge", "Ge", "B", "Ta", "Ta", "Ta", "Ta", "Ta", "Ta", "Ta", "Ta", "B", "B", "B", "B", "B", "B", "B", "B", "B", "B", "B", "B", "B", "B", "B", "B", "Ta", "Ta", "Ta", "Ta", "Ta", "Ta", "Ta", "Ta", "Ta", "Ta", "Ta", "Ta", "Ta", "Ta", "Ta", "Ta", "B", "B", "B", "B", "B", "B", "B", "B", "B", "B", "B", "B", "B", "B", "B", "B", "Ta", "Ta", "Ta", "Ta", "Ta", "Ta", "Ta", "Ta", "B", "B", "B", "B", "B", "B", "B", "B", "B", "B", "B", "B", "B", "B", "B", "B", "Ta", "Ta", "Ta", "Ta", "Ta", "Ta", "Ta", "Ta"], "cartesian_positions_angstrom": [[1.319, 2.876, -16.796], [0.314, 5.88, -16.802], [3.329, 6.882, -16.787], [-5.708, 3.866, -16.789], [-1.7, 1.866, -16.781], [-2.698, 4.877, -16.788], [-0.691, 8.883, -16.771], [-3.697, 7.89, -16.765], [0.303, 0.863, -16.048], [-0.698, 3.874, -16.032], [-4.699, 5.881, -16.017], [-2.707, 9.892, -16.007], [-1.703, 6.878, -16.004], [1.329, 7.877, -16.005], [-3.705, 2.866, -15.996], [2.325, 4.882, -16.009], [-1.204, 5.369, -15.059], [1.824, 6.386, -15.066], [-0.192, 2.393, -15.023], [-3.203, 11.396, -15.026], [0.823, 9.372, -15.017], [-4.209, 4.37, -15.03], [-5.199, 7.391, -15.031], [-2.195, 8.372, -14.995], [-6.244, 5.387, -14.28], [0.802, 4.414, -14.241], [-0.183, 7.329, -14.219], [-1.22, 10.368, -14.203], [-2.186, 3.358, -14.205], [2.858, 8.407, -14.184], [-3.226, 6.343, -14.161], [-4.173, 9.418, -14.144], [-5.419, 7.411, -12.673], [-4.391, 4.219, -12.646], [0.676, 9.239, -12.644], [-1.14, 5.275, -12.609], [-2.166, 8.114, -12.425], [1.932, 6.414, -12.483], [-7.324, 4.984, -11.862], [-2.885, 10.476, -11.816], [-1.362, 2.385, -11.787], [-3.746, 6.128, -11.196], [1.303, 6.048, -10.005], [-1.319, 5.942, -9.96], [-5.997, 5.902, -9.932], [-2.791, 2.038, -9.768], [-1.395, 10.028, -9.81], [1.93, 4.023, -8.662], [1.89, 7.998, -8.572], [-1.878, 7.968, -8.539], [-2.01, 4.026, -8.488], [-5.932, 3.971, -8.425], [-4.018, 8.032, -7.244], [3.978, 7.997, -7.182], [0.013, 3.939, -7.096], [0.014, 8.0, -6.992], [-3.97, 4.096, -6.999], [0.012, 10.054, -5.653], [-4.019, 6.108, -5.667], [-4.02, 10.012, -5.732], [0.0, 1.95, -5.687], [0.002, 5.962, -5.661], [2.007, 6.02, -4.257], [-2.007, 2.007, -4.257], [-2.007, 6.02, -4.257], [-2.007, 10.033, -4.257], [-6.02, 6.02, -4.257], [2.007, 8.027, -2.838], [-2.007, 4.013, -2.838], [-2.007, 8.027, -2.838], [-6.02, 4.013, -2.838], [-6.02, 8.027, -2.838], [-4.013, 8.027, -1.419], [0.0, 0.0, -1.419], [0.0, 4.013, -1.419], [0.0, 8.027, -1.419], [-4.013, 4.013, -1.419], [-4.013, 10.033, 0.0], [0.0, 2.007, 0.0], [0.0, 6.02, 0.0], [0.0, 10.033, 0.0], [-4.013, 6.02, 0.0], [-2.007, 6.02, 1.419], [-2.007, 10.033, 1.419], [-6.02, 6.02, 1.419], [2.007, 6.02, 1.419], [-2.007, 2.007, 1.419], [-2.007, 8.027, 2.838], [-6.02, 4.013, 2.838], [-6.02, 8.027, 2.838], [2.007, 8.027, 2.838], [-2.007, 4.013, 2.838], [0.0, 4.013, 4.257], [0.0, 8.027, 4.257], [-4.013, 4.013, 4.257], [-4.013, 8.027, 4.257], [0.0, 0.0, 4.257], [-0.027, 6.021, 5.75], [0.072, 10.066, 5.661], [-4.042, 5.966, 5.692], [-4.014, 10.068, 5.617], [0.032, 1.964, 5.755], [-1.984, 10.752, 6.776], [2.069, 6.037, 7.107], [-2.092, 5.935, 7.167], [-5.962, 5.236, 7.105], [-1.988, 2.081, 7.2], [1.708, 7.996, 8.571], [-1.886, 4.087, 8.785], [-2.324, 9.744, 8.937], [-2.961, 7.434, 8.916], [0.53, 3.26, 9.102], [-5.384, 8.532, 8.98], [-4.071, 2.0, 9.689], [-5.252, 5.109, 9.612], [-0.171, 0.022, 9.725], [0.604, 6.875, 10.368], [-1.35, 7.933, 11.201], [-0.32, 4.921, 11.199], [-3.31, 3.96, 11.23], [-4.328, 6.963, 11.229], [2.634, 5.93, 11.292], [-2.331, 10.982, 11.269], [1.665, 8.859, 11.267], [0.696, 1.922, 11.31], [-2.327, 5.94, 12.05], [-0.342, 9.952, 12.066], [3.667, 7.922, 12.098], [-3.342, 8.959, 12.072], [-1.343, 2.902, 12.071], [-5.326, 4.945, 12.127], [0.655, 6.924, 12.119], [1.675, 3.934, 12.102], [-4.837, 3.445, 13.067], [-3.844, 10.454, 13.07], [-2.832, 7.452, 13.037], [0.161, 8.452, 13.068], [-1.825, 4.429, 13.056], [1.169, 5.417, 13.079], [-5.835, 6.446, 13.085], [-0.845, 1.416, 13.081], [-0.842, 6.438, 13.836], [-1.84, 9.449, 13.836], [-3.827, 5.44, 13.843], [-6.856, 4.432, 13.849], [-2.846, 2.433, 13.831], [2.169, 7.442, 13.856], [-4.836, 8.451, 13.848], [0.163, 3.429, 13.838], [-3.84, 10.453, 15.678], [-5.848, 6.437, 15.679], [-0.832, 1.423, 15.677], [0.17, 8.445, 15.669], [1.175, 5.431, 15.675], [-1.836, 4.43, 15.674], [-4.844, 3.432, 15.675], [-2.838, 7.441, 15.674], [-4.843, 8.446, 16.421], [-6.852, 4.434, 16.419], [2.176, 7.441, 16.416], [-0.832, 6.439, 16.414], [0.174, 3.43, 16.414], [-2.84, 2.425, 16.412], [-1.836, 9.451, 16.412], [-3.841, 5.437, 16.416], [2.68, 5.936, 17.385], [0.674, 1.926, 17.386], [1.674, 8.947, 17.384], [-1.333, 7.945, 17.384], [-0.331, 4.934, 17.384], [-3.34, 3.931, 17.384], [-2.336, 10.954, 17.384], [-4.344, 6.942, 17.385], [0.672, 6.939, 18.288], [-1.334, 2.93, 18.285], [-0.332, 9.95, 18.288], [-3.335, 8.948, 18.293], [-2.338, 5.938, 18.286], [-5.347, 4.934, 18.288], [3.684, 7.946, 18.287], [1.674, 3.93, 18.286], [2.68, 5.938, 19.192], [0.675, 1.926, 19.191], [1.674, 8.947, 19.189], [-1.333, 7.945, 19.191], [-0.332, 4.935, 19.192], [-3.341, 3.931, 19.192], [-2.336, 10.956, 19.19], [-4.34, 6.94, 19.19], [2.177, 7.44, 20.164], [0.17, 3.43, 20.16], [-2.838, 2.425, 20.155], [-1.834, 9.45, 20.156], [-0.833, 6.439, 20.162], [-3.842, 5.437, 20.161], [-6.851, 4.433, 20.159], [-4.846, 8.446, 20.16], [1.174, 5.436, 20.9], [-0.834, 1.423, 20.892], [0.173, 8.443, 20.899], [-2.836, 7.441, 20.899], [-1.838, 4.434, 20.9], [-4.845, 3.431, 20.899], [-3.839, 10.453, 20.899], [-5.848, 6.44, 20.898]]}}], "notes_on_the_results": {"notes": ["at hole barriers under 0.02 eV the Fermi level is inside r²SCAN's own valence band, whose holes may hold the barrier up", "the search could add or remove atoms at the chemical potentials given, as if from a reservoir, and the interface energy includes what that gained; had the two crystals been their only source, with pure elements left over, the same cells would give 2.53 J/m², or less if those elements reacted in turn"]}, "run_times": ["structure search with the learned potential PET-MAD (205 atoms): 1,186 s on 16 vCPUs (AMD EPYC).", "r²SCAN relaxation in our DFT code (205 atoms): 389 s on 16 vCPUs (AMD EPYC).", "r²SCAN single point in our DFT code (205 atoms): 510 s on 60 vCPUs (Intel Xeon)."]}